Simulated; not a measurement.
{"subject": "Diffusion of one Os adatom on bare RuAl(110)", "series": ["Adatoms on bare RuAl(110), in which the adatom changes", "Os adatoms on bare faces of compounds and semiconductors, in which the substrate changes"], "substrate": "The cell has Al₃₂Ru₃₂ and one adatom, in 11.91 × 10.31 Å at 125°, and is 21.8 Å high. The slab was cut from the bulk crystal, with 4 atomic layers. The lowest 2 are held at the bulk's places. Its lattice constants are r²SCAN+rVV10's. In r²SCAN+rVV10 this slab is slightly lower with weak magnetic moments, which may be an artefact of the functional. The clean slab was relaxed in each semilocal method, also from one random shake, which found nothing lower by over 0.02 eV.", "method": {"rev-vdW-DF2": "Plane-wave PAW in the DFT code, with a cutoff of 420 eV (the middle of a smooth one), 3 × 3 k-points centred on Γ, Gaussian smearing of 0.15 eV extrapolated to zero, and a dipole correction. Sites and saddles were run without spin, unless a test of each found a lower magnetic state. Each site and saddle is converged to 0.03 eV/Å on DFT's own forces, and each saddle's DFT curvature along its path is negative or nearly zero, unless a doubt says otherwise. Forces had an SCF tolerance of 1e-6 eV an atom, which is looser than the default. Each energy had the default, and the program's search for lower electronic states. In a magnetic slab that search keeps the order of the slab's moments.", "r²SCAN+rVV10": "Converged in the same way in the same cell, with a cutoff of 570 eV. Its points began at rev-vdW-DF2's, and it had no search of its own for other sites or paths.", "RPBE": "Converged in the same way in the same cell, with a cutoff of 420 eV. Its points began at rev-vdW-DF2's, and it had no search of its own for other sites or paths.", "search": "The learned potential PET-MAD-S v1.6.0 and then PET-OMat-S v1.0.0, corrected to this case's 15 rev-vdW-DF2 points, proposed the structures. From 9 unlike places it found 2 sites and traced 2 paths between sites. Exchange with the surface's atoms isn't covered. Every energy here is DFT's, but which sites a saddle joins, and the stability of each point in other directions, rest on that corrected potential.", "left_out": "The energies have no zero-point or thermal part, and no spin–orbit coupling. The cell is neutral, and the surface has no defects but those named."}, "known_errors": ["Against 87 measured barriers on flat faces, mostly of metals, r²SCAN+rVV10's median error is 26% (0.08 eV), more often too high than too low, which misses our mark of 20%. Between cases that share an adatom or a substrate and differ by over 0.1 eV, it has the right order in 169 of 186 pairs, with a mean error of 47% of the mean difference. The measurements have errors too, and those of different laboratories sometimes differ severalfold. Only 9 of them aren't on metals (Ge(001), Si(001), TiO2(110), graphene), and there the median error is 31% (0.09 eV), or 26% in PBEsol.", "Against 26 measured adsorption energies of metal atoms, nearly all on metals, r²SCAN+rVV10's median error is 26% (0.53 eV; always guessing the measured median gives 15%), and it binds too strongly in 21. That misses our mark of 10%.", "A harder search from other starts, begun on another potential, was made for 19 random cases of this sort (4 slower ones, on the less symmetric faces above all, had not ended, and may do worse). It changed 1 of 18 barriers by over 0.03 eV (+0.12 eV), and 3 more had a value in only one of the searches. Rearranged structures are only met by chance, and it met one over 0.1 eV below the usual search's lowest in 4 of those cases. In one its lowest site was 0.1 eV (3%) lower.", "Thicker or wider slabs of this sort weren't tried with an adatom."], "meanings": "An adsorption energy is from the clean slab and the free atom, and is negative where the atom binds. A barrier for hopping is the highest saddle on the lowest route that was found from the adatom's lowest site to a copy of it, less that site's energy. A structure counts as rearranged, and not as a site, if an atom of the slab has left its place, or if the adatom lies over 2 Å below where it would touch the slab from above (by covalent radii).", "doubts": ["Some of these results are doubtful; see the notes after them."], "energies_eV": {"barrier for hopping, in the easiest direction": {"rev-vdW-DF2": 1.096, "r²SCAN+rVV10": 1.065, "RPBE": 0.981}, "adsorption energy": {"rev-vdW-DF2": -6.486, "r²SCAN+rVV10": -6.151, "RPBE": -5.428}}, "agreement_between_methods": ["The barrier for hopping spans 0.115 eV among these 3 methods, or 11% of their mean size.", "The adsorption energy spans 1.058 eV among these 3 methods, or 18% of their mean size.", "They agree on the sign of each energy that more than one of them gives."], "rates_per_second": {"about": "At 25, 100, 250 and 400 °C, for crossing one copy of that saddle from the site that its barrier counts from, by transition-state theory with no tunnelling or recrossing. Every method takes rev-vdW-DF2's prefactors, which treat the adatom alone, on a held slab, as a quantum harmonic oscillator. The prefactors haven't been checked against measurements, and an error of 0.1 eV in a barrier changes a rate 49-fold at 25 °C and 5.6-fold at 400 °C.", "hopping, in the easiest direction": {"prefactor": "2.0e12, 2.0e12, 2.0e12, 2.0e12 (from vibrations of 1.8, 3.6 and 5.0 THz at the site, and 3.2 and 5.2 THz across the saddle)", "rev-vdW-DF2": "5.9e-7, 3.1e-3, 5.5e1, 1.2e4", "r²SCAN+rVV10": "2.0e-6, 8.2e-3, 1.1e2, 2.1e4", "RPBE": "5.2e-5, 1.1e-1, 7.0e2, 9.0e4", "fastest_over_slowest": "88, 36, 13, 7.3"}}, "routes_in_rev-vdW-DF2": {"barrier for hopping, in the easiest direction": "Routes of this height span the whole plane. On the corrected potential one of them has 1 move, of 3.0 Å, and advances by (3.0, 0.0) Å."}, "sites_and_saddles_in_rev-vdW-DF2": {"lowest site": {"nearest_neighbours_A": "2 Ru at 2.32", "height_over_the_clean_slab's_outermost_atom_A": 1.59, "most_displaced_atom_of_the_slab": "Ru, by 0.15 Å", "adatom's_Bader_charge_e": -0.85, "adatom's_Hirshfeld_moment_muB": 0.0, "change_in_the_work_function_eV": -0.18, "atoms_around_the_adatom_A": "Os 0.00 0.00 0.00; Ru 1.64 0.00 -1.64; Ru -1.64 0.00 -1.64; Al 0.00 -2.15 -1.48; Al 0.00 2.16 -1.48; Al 0.00 0.00 -3.77; Al -2.99 -2.19 -1.56; Al -2.99 2.19 -1.56; Al 2.99 -2.19 -1.56; Al 2.99 2.19 -1.56"}, "saddle of the hop": {"energy_over_the_lowest_site_eV": 1.096, "nearest_neighbours_A": "1 Ru at 2.28, 1 Al at 2.34", "height_over_the_clean_slab's_outermost_atom_A": 1.69, "most_displaced_atom_of_the_slab": "Al, by 0.27 Å", "adatom's_Bader_charge_e": -0.94, "adatom's_Hirshfeld_moment_muB": 0.0, "change_in_the_work_function_eV": -0.18, "adatom's_rough_share_of_the_motion_along_the_path": 0.75, "atoms_around_the_adatom_A": "Os 0.00 0.00 0.00; Ru -0.56 1.39 -1.72; Al 1.13 -0.90 -1.85; Al -1.98 -0.78 -1.56; Ru 2.41 1.33 -1.61; Ru -0.49 -2.84 -1.66; Ru -0.51 -0.71 -3.80; Al 0.99 3.48 -1.68; Ru -3.43 1.38 -1.74; Al 1.02 1.37 -3.82"}, "other site 1": {"energy_over_the_lowest_site_eV": 0.53, "nearest_neighbours_A": "2 Al at 2.41, 1 Ru at 2.45, 1 Ru at 2.46", "height_over_the_clean_slab's_outermost_atom_A": 1.6, "most_displaced_atom_of_the_slab": "Al, by 0.29 Å", "adatom's_Bader_charge_e": -1.01, "adatom's_Hirshfeld_moment_muB": 0.0, "change_in_the_work_function_eV": -0.23, "atoms_around_the_adatom_A": "Os 0.00 0.00 0.00; Al 1.77 0.00 -1.63; Al -1.77 0.00 -1.63; Ru 0.00 -1.93 -1.52; Ru 0.00 1.93 -1.52; Ru 0.00 0.00 -3.66; Ru -3.05 -2.16 -1.64; Ru 3.05 -2.16 -1.64; Ru 3.05 2.17 -1.64; Ru -3.05 2.17 -1.64"}}, "clean_surface": {"work_function_eV": {"rev-vdW-DF2": 4.91, "r²SCAN+rVV10": 4.83, "RPBE": 4.59}, "top_layer's_d_band_centre_from_the_Fermi_level_eV": {"rev-vdW-DF2": {"Ru": -0.86}}, "largest_Hirshfeld_moment_of_an_atom_muB": {"rev-vdW-DF2": 0.0, "r²SCAN+rVV10": 0.32, "RPBE": 0.0}}, "free_atom": {"moment_muB": {"rev-vdW-DF2": 4.0, "r²SCAN+rVV10": 4.0, "RPBE": 4.0}}, "notes_on_the_results": {"doubts": ["For the saddle of the hop, the program warned in r²SCAN+rVV10 that it couldn't confirm the electronic state as the lowest.", "The clean slab is magnetic in r²SCAN+rVV10 (up to 0.32 μB on an atom), but not in rev-vdW-DF2 and RPBE. That magnetism may be an error of the functional, which its values then carry."]}, "run_times": ["r²SCAN+rVV10 relaxation of a clean slab (64 atoms): 1,254 s on 16 vCPUs (AMD EPYC).", "rev-vdW-DF2 relaxation of a clean slab, 2 runs (64 atoms): 90 to 283 s each on 16 vCPUs (AMD EPYC).", "search for sites and paths on the learned potential PET-MAD-S v1.6.0 (65 atoms): 87 s on 8 vCPUs (Intel Xeon).", "rev-vdW-DF2 single points that steer the search in the DFT code, 4 runs (65 atoms): 10 to 17 s each on one H100.", "search for sites and paths on the learned potential PET-OMat-S v1.0.0, corrected to the DFT points so far, 2 runs (65 atoms): 123 to 209 s each on 8 vCPUs (Intel Xeon).", "rev-vdW-DF2 points that settle a minimum, and its search for lower states, in the DFT code, 2 runs (65 atoms): 28 to 40 s each on one H100.", "rev-vdW-DF2 points that settle a saddle, and its search for lower states, in the DFT code (65 atoms): 33 s on one H100.", "rev-vdW-DF2 single point of a clean slab, with the search for lower states, in the DFT code (64 atoms): 183 s on 16 vCPUs (AMD EPYC).", "rev-vdW-DF2 states of a free atom in the DFT code (1 atoms): 43 s on 8 vCPUs (AMD EPYC).", "rev-vdW-DF2 single points for the adatom's vibrations in the DFT code, 2 runs (65 atoms): 21 to 36 s each on one H100.", "r²SCAN+rVV10 single point of a clean slab, with the search for lower states, in the DFT code (64 atoms): 693 s on 16 vCPUs (Intel Xeon).", "r²SCAN+rVV10 states of a free atom in the DFT code (1 atoms): 363 s on 8 vCPUs (AMD EPYC).", "r²SCAN+rVV10 points that settle a minimum, and its search for lower states, in the DFT code (65 atoms): 60 s on one H100.", "r²SCAN+rVV10 points that settle a saddle, and its search for lower states, in the DFT code (65 atoms): 62 s on one H100.", "RPBE relaxation of a clean slab, 2 runs (64 atoms): 79 to 199 s each on 16 vCPUs (AMD EPYC).", "RPBE single point of a clean slab, with the search for lower states, in the DFT code (64 atoms): 186 s on 16 vCPUs (AMD EPYC).", "RPBE states of a free atom in the DFT code (1 atoms): 55 s on 8 vCPUs (AMD EPYC).", "RPBE points that settle a minimum, and its search for lower states, in the DFT code (65 atoms): 26 s on one H100.", "RPBE points that settle a saddle, and its search for lower states, in the DFT code (65 atoms): 31 s on one H100."]}